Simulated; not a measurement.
{"formula": "Tl2SeO4", "space_group": "Pnma", "property": "the elastic constants, and the bulk, shear and Young's moduli", "method": {"name": "small strains, starting from the crystal as relaxed in revTPSS", "program": "VASP 6.6.1", "run_in": "revTPSS", "as_run": ["VASP strained the relaxed crystal, in revTPSS."], "in_general": "The cell is strained slightly along each independent direction, its atoms are relaxed, and the elastic constants are read from the stresses, in the ground state's own method and magnetic order. The moduli are Hill's means for a dense polycrystal at 0 K. They say how a perfect crystal gives at first, and nothing of when it yields or breaks. Our DFT code, VASP or ABINIT gives the forces and stresses, and our own scripts fit the constants to them. Outside our DFT code they also relax the atoms, and they correct VASP's stress for its cutoff."}, "notes": ["VASP strained the relaxed crystal, in revTPSS."], "structure": {"cell": {"a": 7.97, "b": 5.843, "c": 11.482}, "sites": [["Tl", "4c", 0.0392, 0.25, 0.225], ["Tl", "4c", 0.3189, 0.25, 0.9073], ["Se", "4c", 0.2787, 0.25, 0.5714], ["O", "4c", 0.285, 0.25, 0.4253], ["O", "4c", 0.4699, 0.25, 0.63], ["O", "8d", 0.176, 0.0135, 0.6131]], "relaxed_in": "revTPSS", "starting_structure": "a measured one from the Crystallography Open Database"}, "values": {"bulk_modulus_in_GPa": 23, "shear_modulus_in_GPa": 8, "Young's_modulus_in_GPa": 21}, "notes_on_the_results": {"notes": ["Elastic constants in GPa (atoms relaxed under strains of about 1%, x along a and y in the plane of a and b): C₁₁ = 34.3, C₁₂ = 15.1, C₁₃ = 17.2, C₂₂ = 45.5, C₂₃ = 18.7, C₃₃ = 28.2, C₄₄ = 5.3, C₅₅ = 9.5, C₆₆ = 6.4.", "A polycrystal, by Hill's mean: bulk modulus 23.0 GPa, shear modulus 7.6 GPa, Young's modulus 20.6 GPa, Poisson's ratio 0.35."]}, "run_times": {"this_calculation": ["The learned potential PET-OMat, finite-difference Hessian to precondition DFT's relaxation, 7 runs (28 atoms): 15 to 18 s each on 4 vCPUs (AMD EPYC), summing to 2.0 min.", "VASP, revTPSS relaxation in a fixed cell for the elastic constants, 7 runs (28 atoms, 36 k-points): from 10 min (2 steps) to 41 min (7 steps) on 16 vCPUs, summing to 2.7 h.", "Together these used 43 vCPU-hours."]}}